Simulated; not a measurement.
{"material": "amorphous In₂Si₂O₇ on GaN", "family": "amorphous insulators on GaN and silicon carbide", "design": {"channel": "GaN", "host": "In", "guest": "Si", "share": 0.5, "nitrogen": 0}, "what": "one cell of amorphous In₂Si₂O₇", "formula": "In22O77Si22", "method": "Quenched from the melt with the learned potential PET-MAD, which also gave the vibrations, and relaxed with its cell in r²SCAN (our DFT code). The gap with vibrations is from one snapshot, so its difference from the gap at rest is noisy. A gap is at Γ. It passes over one filled level for every 20 anions, and up to as many empty ones that are spread over fewer than ten atoms. The optical permittivity is from r²SCAN in VASP.", "check_against_measurements": {"summary": "Barriers for holes were compared with 18 photoemission values from three groups, mostly of simple oxides on GaN. A change of insulator within one group's values was 0.63 eV off, against 1.03 eV for predicting no change, but among the metal oxides alone it was hardly better than predicting no change. Barriers for electrons failed the same check (1.6 eV off, no better than no change), and oxynitrides, the interface's own dipole and the other properties are unchecked.", "properties": {"barrier for holes": {"bar": "missed, with an error in a change of 0.63 eV, where 0.5 was allowed and predicting no change gives 1.03", "least_change_taken_as_resolved": "0.65 eV"}}, "failed": {"barrier for electrons": "an error in a change of 1.63 eV, against a bar of 0.50 and 1.60 for predicting no change"}}, "known_limit": "Against 12 measured cases on GaN and SiC, ten of this method's conduction edges were within about 0.8 eV, as often high as low. MgO's was about 3 eV too low, and that of an oxide of Al and Ti 1.5 eV too high. So a change in the barrier for electrons between insulators was no better than predicting none.", "caveats": ["By our own rule, a cell is partly crystallised if its cations' strongest Bragg peak is over half a perfect crystal's. Glassy ones have 0.15 to 0.4 of it, and some lie between.", "The hybrid's gaps of these glasses can miss those of real films by about 2 eV either way. Silica's is 9.9 eV against a measured 8.9 (Afanas'ev and Stesmans, 2000), and MgO's barriers on GaN are 2.3 eV for holes and 0.1 for electrons, against a measured 1.2 and 2.8 (Supardan and colleagues, 2019)."], "quench_ps": 13.8, "partly_crystallised": false, "density_g_cm3": 4.211, "optical_permittivity_zz": 2.957, "gap_ev": {"r2scan": 2.767, "hse06": 3.872, "dielectric_dependent_pbe0": 5.494, "dielectric_dependent_pbe0_with_vibrations": 5.251}, "cations": {"In": {"anions_around": 5.273, "median_bond_angstrom": 2.148}, "Si": {"anions_around": 4.0, "median_bond_angstrom": 1.626}}, "largest_force_left_ev_angstrom": 0.055, "structure_from_learned_potential": {"lattice_angstrom": [[12.02, 0.0, 0.0], [0.0, 12.02, 0.0], [0.0, 0.0, 12.02]], "sites_fractional": [["O", 0.0243, 0.0068, 0.179], ["In", 0.9299, 0.8674, 0.1439], ["Si", 0.413, 0.7897, 0.427], ["In", 0.941, 0.6295, 0.9927], ["Si", 0.1351, 0.4266, 0.9625], ["O", 0.2458, 0.4193, 0.0431], ["O", 0.2436, 0.653, 0.0968], ["O", 0.9851, 0.0008, 0.9017], ["O", 0.7552, 0.839, 0.4834], ["Si", 0.6628, 0.5448, 0.5747], ["O", 0.8096, 0.2186, 0.9489], ["Si", 0.1063, 0.4047, 0.5672], ["O", 0.1183, 0.9218, 0.7441], ["O", 0.9157, 0.0759, 0.3527], ["Si", 0.7884, 0.2942, 0.2071], ["In", 0.3241, 0.8961, 0.7916], ["O", 0.0462, 0.7473, 0.0831], ["In", 0.6783, 0.8481, 0.13], ["O", 0.3401, 0.9043, 0.4104], ["Si", 0.3836, 0.4033, 0.0626], ["O", 0.7014, 0.084, 0.3817], ["O", 0.2979, 0.266, 0.3348], ["O", 0.5079, 0.6111, 0.9164], ["O", 0.9336, 0.7776, 0.2965], ["O", 0.3132, 0.0518, 0.1271], ["O", 0.6397, 0.5182, 0.2775], ["Si", 0.0388, 0.0452, 0.3051], ["O", 0.4088, 0.5062, 0.1484], ["Si", 0.629, 0.4104, 0.3594], ["O", 0.9432, 0.5393, 0.1495], ["O", 0.1202, 0.1613, 0.3106], ["O", 0.3426, 0.4823, 0.374], ["Si", 0.5835, 0.9483, 0.8984], ["O", 0.9735, 0.6708, 0.5622], ["O", 0.8683, 0.5566, 0.4018], ["O", 0.1494, 0.7955, 0.5552], ["O", 0.5918, 0.5401, 0.6859], ["O", 0.1728, 0.1807, 0.0286], ["In", 0.8312, 0.6383, 0.2618], ["Si", 0.6574, 0.7658, 0.4313], ["O", 0.1101, 0.5563, 0.9308], ["O", 0.3842, 0.7929, 0.9403], ["Si", 0.3881, 0.3588, 0.4], ["In", 0.4848, 0.1188, 0.1012], ["Si", 0.0984, 0.0165, 0.8372], ["O", 0.1518, 0.3542, 0.8554], ["In", 0.006, 0.7929, 0.6964], ["In", 0.463, 0.258, 0.8618], ["Si", 0.6997, 0.2877, 0.9813], ["O", 0.7271, 0.3502, 0.1004], ["O", 0.2275, 0.1351, 0.5052], ["O", 0.5411, 0.7405, 0.0953], ["O", 0.6898, 0.0098, 0.8417], ["In", 0.3795, 0.1702, 0.6147], ["O", 0.5272, 0.206, 0.7184], ["O", 0.669, 0.7413, 0.298], ["Si", 0.7947, 0.0653, 0.2912], ["In", 0.2483, 0.5347, 0.2449], ["O", 0.8098, 0.7226, 0.1128], ["O", 0.0291, 0.3823, 0.0324], ["O", 0.4947, 0.0061, 0.2404], ["O", 0.1457, 0.6676, 0.2828], ["In", 0.5501, 0.0232, 0.3994], ["In", 0.2471, 0.6695, 0.9261], ["O", 0.8094, 0.8213, 0.7016], ["In", 0.3462, 0.9143, 0.2311], ["In", 0.2448, 0.6575, 0.6037], ["O", 0.6653, 0.3693, 0.8825], ["O", 0.3873, 0.2832, 0.1277], ["O", 0.9674, 0.7418, 0.8573], ["O", 0.5884, 0.2087, 0.9968], ["O", 0.57, 0.9716, 0.0308], ["O", 0.5044, 0.0689, 0.5487], ["Si", 0.9041, 0.5575, 0.5301], ["O", 0.213, 0.9913, 0.9192], ["Si", 0.173, 0.2589, 0.7645], ["In", 0.8332, 0.0584, 0.9381], ["O", 0.3845, 0.7128, 0.5289], ["O", 0.9811, 0.4507, 0.5591], ["O", 0.1136, 0.1417, 0.7919], ["O", 0.2041, 0.8562, 0.1754], ["O", 0.7818, 0.9482, 0.2241], ["In", 0.7956, 0.785, 0.8671], ["O", 0.6324, 0.6556, 0.5001], ["In", 0.6144, 0.0667, 0.6845], ["In", 0.0188, 0.796, 0.436], ["O", 0.4395, 0.4027, 0.9436], ["In", 0.2097, 0.9598, 0.531], ["O", 0.1929, 0.5018, 0.5962], ["In", 0.5204, 0.6226, 0.2248], ["O", 0.256, 0.7274, 0.7668], ["O", 0.757, 0.0197, 0.6118], ["O", 0.0998, 0.9573, 0.3894], ["O", 0.7816, 0.6165, 0.9054], ["Si", 0.5056, 0.7335, 0.9618], ["O", 0.784, 0.1602, 0.1929], ["O", 0.6066, 0.8096, 0.8999], ["Si", 0.0008, 0.4179, 0.1608], ["O", 0.7283, 0.3284, 0.3215], ["O", 0.9458, 0.9025, 0.5638], ["O", 0.3153, 0.999, 0.6579], ["O", 0.4881, 0.9672, 0.8066], ["Si", 0.8128, 0.9018, 0.5915], ["O", 0.9184, 0.3292, 0.216], ["O", 0.6389, 0.4423, 0.4894], ["O", 0.511, 0.344, 0.343], ["In", 0.2139, 0.2558, 0.1732], ["O", 0.7939, 0.5496, 0.6084], ["O", 0.3059, 0.2447, 0.755], ["In", 0.6436, 0.5303, 0.8459], ["O", 0.1305, 0.3365, 0.4511], ["O", 0.3808, 0.3175, 0.5242], ["O", 0.8071, 0.9012, 0.0043], ["Si", 0.1909, 0.2241, 0.4139], ["O", 0.1227, 0.4066, 0.2239], ["Si", 0.2653, 0.0878, 0.004], ["Si", 0.1549, 0.7342, 0.1644], ["O", 0.4111, 0.7353, 0.3012], ["O", 0.3822, 0.1269, 0.9485], ["O", 0.1116, 0.304, 0.6553], ["O", 0.5422, 0.8426, 0.4415]]}, "structure_after_r2scan": {"lattice_angstrom": [[11.435, -0.155, -0.4], [-0.155, 12.116, 0.041], [-0.4, 0.041, 12.471]], "sites_fractional": [["O", 0.0317, 0.0203, 0.1825], ["In", 0.9459, 0.8703, 0.1563], ["Si", 0.4039, 0.7891, 0.413], ["In", 0.9135, 0.6014, 0.0274], ["Si", 0.1183, 0.4223, 0.9625], ["O", 0.2421, 0.4261, 0.0394], ["O", 0.2375, 0.6643, 0.0706], ["O", 0.9594, 0.9981, 0.8402], ["O", 0.7698, 0.8049, 0.4973], ["Si", 0.6707, 0.5417, 0.5786], ["O", 0.8215, 0.2108, 0.983], ["Si", 0.1047, 0.4039, 0.5676], ["O", 0.1565, 0.9485, 0.748], ["O", 0.9119, 0.0835, 0.3408], ["Si", 0.7837, 0.2809, 0.2186], ["In", 0.3242, 0.8681, 0.7706], ["O", 0.0248, 0.7356, 0.0831], ["In", 0.6775, 0.8391, 0.1117], ["O", 0.3494, 0.9155, 0.394], ["Si", 0.3882, 0.4019, 0.0525], ["O", 0.709, 0.0222, 0.3921], ["O", 0.3085, 0.2839, 0.3452], ["O", 0.5195, 0.6049, 0.9132], ["O", 0.9412, 0.78, 0.3012], ["O", 0.2937, 0.0673, 0.1412], ["O", 0.6557, 0.5204, 0.2844], ["Si", 0.0414, 0.0586, 0.3046], ["O", 0.4227, 0.51, 0.1268], ["Si", 0.6555, 0.4146, 0.3661], ["O", 0.9285, 0.5095, 0.1692], ["O", 0.1291, 0.171, 0.3167], ["O", 0.3768, 0.5008, 0.3352], ["Si", 0.5796, 0.9464, 0.9093], ["O", 0.0074, 0.6747, 0.5678], ["O", 0.8691, 0.5756, 0.4148], ["O", 0.1508, 0.8308, 0.5516], ["O", 0.6049, 0.5186, 0.6852], ["O", 0.1612, 0.1996, 0.0336], ["In", 0.8238, 0.6371, 0.272], ["Si", 0.6523, 0.7512, 0.4393], ["O", 0.0732, 0.5471, 0.9375], ["O", 0.3659, 0.7702, 0.9157], ["Si", 0.4082, 0.3831, 0.3898], ["In", 0.4949, 0.123, 0.105], ["Si", 0.0973, 0.0253, 0.8351], ["O", 0.144, 0.3618, 0.8542], ["In", 0.0376, 0.8119, 0.6928], ["In", 0.4524, 0.2388, 0.8658], ["Si", 0.7092, 0.2876, 0.9929], ["O", 0.7197, 0.3408, 0.1152], ["O", 0.2484, 0.1546, 0.5121], ["O", 0.5238, 0.7344, 0.092], ["O", 0.6856, 0.0026, 0.8476], ["In", 0.4085, 0.2359, 0.6055], ["O", 0.5277, 0.1907, 0.7303], ["O", 0.6626, 0.7341, 0.3112], ["Si", 0.7809, 0.048, 0.2911], ["In", 0.2554, 0.5255, 0.205], ["O", 0.7917, 0.7038, 0.1213], ["O", 0.0136, 0.3753, 0.0336], ["O", 0.4963, 0.0159, 0.2402], ["O", 0.1511, 0.6441, 0.2554], ["In", 0.5378, 0.0186, 0.4071], ["In", 0.1819, 0.6873, 0.9064], ["O", 0.8282, 0.8055, 0.7106], ["In", 0.3443, 0.9167, 0.2188], ["In", 0.21, 0.6622, 0.5791], ["O", 0.6997, 0.3826, 0.9045], ["O", 0.3965, 0.2892, 0.1289], ["O", 0.0276, 0.7676, 0.8539], ["O", 0.5899, 0.2073, 0.9897], ["O", 0.5753, 0.9756, 0.0366], ["O", 0.4937, 0.1083, 0.5301], ["Si", 0.9147, 0.5708, 0.5371], ["O", 0.1709, 0.9988, 0.9499], ["Si", 0.1698, 0.2706, 0.7655], ["In", 0.8366, 0.0584, 0.9346], ["O", 0.3498, 0.7088, 0.4958], ["O", 0.9764, 0.4539, 0.5589], ["O", 0.1186, 0.1534, 0.8049], ["O", 0.1877, 0.8504, 0.1774], ["O", 0.7839, 0.9443, 0.2093], ["In", 0.8505, 0.7986, 0.8726], ["O", 0.6136, 0.6418, 0.5034], ["In", 0.55, 0.0279, 0.6801], ["In", 0.9961, 0.8348, 0.447], ["O", 0.4374, 0.388, 0.9385], ["In", 0.2459, 0.9763, 0.5188], ["O", 0.2027, 0.4974, 0.5938], ["In", 0.5195, 0.6224, 0.2311], ["O", 0.2171, 0.7212, 0.7409], ["O", 0.6933, 0.9641, 0.617], ["O", 0.1013, 0.9759, 0.394], ["O", 0.8013, 0.6321, 0.8977], ["Si", 0.494, 0.7218, 0.9591], ["O", 0.7327, 0.1537, 0.2177], ["O", 0.5976, 0.8108, 0.9162], ["Si", 0.9971, 0.3936, 0.1615], ["O", 0.7578, 0.3358, 0.3313], ["O", 0.9342, 0.9209, 0.5793], ["O", 0.3804, 0.9401, 0.6328], ["O", 0.467, 0.9713, 0.8291], ["Si", 0.7986, 0.8836, 0.6058], ["O", 0.9246, 0.2904, 0.2091], ["O", 0.6689, 0.4393, 0.4937], ["O", 0.5318, 0.3442, 0.3473], ["In", 0.2267, 0.2457, 0.1825], ["O", 0.8064, 0.5754, 0.6141], ["O", 0.308, 0.2624, 0.7461], ["In", 0.6533, 0.5318, 0.8444], ["O", 0.127, 0.3381, 0.4561], ["O", 0.4016, 0.3745, 0.5166], ["O", 0.8334, 0.8976, 0.008], ["Si", 0.1999, 0.2374, 0.4183], ["O", 0.1301, 0.3912, 0.2194], ["Si", 0.2426, 0.0962, 0.0168], ["Si", 0.1528, 0.7241, 0.1518], ["O", 0.4083, 0.7474, 0.2884], ["O", 0.3669, 0.1229, 0.9635], ["O", 0.1014, 0.3048, 0.6549], ["O", 0.5406, 0.834, 0.4505]]}, "run_times": ["r²SCAN and HSE06 on the channel's crystal in our DFT code (4 atoms): 11 s on 16 vCPUs (Intel Xeon).", "melt, quench and vibrations of the glass with PET-MAD, 6 runs (121 atoms): 1,505 to 3,036 s each on 4 vCPUs (AMD EPYC, Intel Xeon).", "r²SCAN relaxation of the glass in our DFT code, 6 runs (121 atoms): 483 to 802 s each on 16 vCPUs (AMD EPYC, Intel Xeon).", "levels of the glass in our DFT code, once with HSE06 and twice with dielectric-dependent PBE0, 6 runs (121 atoms): 249 to 633 s each on 16 vCPUs (AMD EPYC, Intel Xeon).", "melt and quench of the insulator on the channel with PET-MAD, 10 runs (298 atoms): 911 to 1,715 s each on 16 vCPUs (AMD EPYC, Intel Xeon).", "r²SCAN relaxation of the stack in our DFT code, 10 runs (388 atoms): 369 to 1,154 s each on 16 vCPUs (AMD EPYC, Intel Xeon)."]}